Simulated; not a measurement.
{"formula": "Pb3Bi2S6", "space_group": "Cmcm", "property": "the elastic constants, and the bulk, shear and Young's moduli, in a hybrid", "method": {"name": "small strains in a hybrid, starting from the crystal as relaxed in r²SCANh", "program": "dft", "run_in": "r²SCANh", "as_run": ["The DFT code strained the relaxed crystal in r²SCANh. Its stresses are corrected for a coarse k-mesh by runs of r²SCAN."], "in_general": "The crystal is strained slightly along each independent direction, in the hybrid that relaxed it and its own magnetic order. Each cell's atoms are relaxed on a coarse k-mesh, and r²SCAN's change of stress on a fine one corrects for that, except in a magnetic or correlated insulator, or where a strain nearly closes r²SCAN's gap. The moduli are Hill's means at 0 K. The DFT code relaxes the crystal and each strained cell's atoms, and gives the stresses. Our own scripts combine them and fit the constants.", "caveats": ["The real crystal has Pb and Bi mixed almost equally on two sites. This is an ordered model of it, with Bi on the one that it seems to prefer."]}, "notes": ["The DFT code strained the relaxed crystal in r²SCANh. Its stresses are corrected for a coarse k-mesh by runs of r²SCAN."], "caution": "Some of these results are doubtful; see the notes after them.", "structure": {"cell": {"a": 4.105, "b": 13.497, "c": 20.807}, "sites": [["Pb", "4c", 0, 0.1897, 0.25], ["Bi", "8f", 0, 0.0845, 0.6325], ["Pb", "8f", 0, 0.3577, 0.5485], ["S", "4a", 0, 0, 0], ["S", "4c", 0, 0.8327, 0.25], ["S", "8f", 0, 0.2717, 0.1071], ["S", "8f", 0, 0.4539, 0.6633]], "relaxed_in": "r²SCANh", "starting_structure": "a guess, made by exchanging Pb and Bi on two sites of an entry of the Crystallography Open Database"}, "values": {"bulk_modulus_in_GPa": null, "shear_modulus_in_GPa": null, "Young's_modulus_in_GPa": null}, "notes_on_the_results": {"notes": ["Stiffness: a strain of about 1% moves atoms by up to 0.44 Å, too far for the stresses to be taken as linear in it, so there are no reliable elastic constants. The crystal is very soft along that motion, or unstable. Atoms of the site Pb1 move furthest, one of them roughly along [210], under the strain ε₃ = +1%, ε₆ = −1.5% (x along a and y in the plane of a and b).", "A linear fit to the stresses all the same gives, in GPa, C₁₁ = 93.0, C₁₂ = 42.4, C₁₃ = 25.9, C₂₂ = 75.7, C₂₃ = 28.5, C₃₃ = 75.0, C₄₄ = −11.5, C₅₅ = 15.0, C₆₆ = 26.1 (atoms relaxed under strains of about 1%, x along a and y in the plane of a and b). By those the crystal would be mechanically unstable. These numbers may be far off, and don't count as results."]}, "run_times": {"this_calculation": ["r²SCAN relaxation in a fixed cell for the elastic constants, 7 runs (22 atoms, 90 k-points): from 43 s to 3.4 min (both of those: 7 steps) on 16 vCPUs, summing to 12 min.", "r²SCANh relaxation in a fixed cell for the elastic constants, 6 runs (22 atoms, 12 k-points): from 43 s to 82 s (both of those: 9 steps) on 16 vCPUs, summing to 6.4 min.", "r²SCAN single point for the elastic constants, 6 runs (22 atoms, 12 k-points): 11 to 13 s each on 4 vCPUs (AMD EPYC), summing to 71 s.", "r²SCAN single point for the elastic constants, 6 runs (22 atoms, 90 k-points): 12 to 18 s each on 16 vCPUs, summing to 86 s.", "Together these used 5.3 vCPU-hours."]}}